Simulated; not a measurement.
{"material": "amorphous SiO₂/largely crystalline HfO₂ with an oxide layer of 75% Ge and 25% Gd", "family": "dipole layers between amorphous silica and largely crystalline hafnia", "design": {"dopant": "Gd", "codopant": "Ge", "share": 75}, "added_cations_1e14_per_cm2": {"Gd": 1.81, "Ge": 5.44}, "method": "Learned potentials made this structure. NEP89 quenched the two films, and PET-MAD relaxed them, and then, with every mass set to 25 u, melted the middle of the stack at 5000 K, held it at 3200 K for 4.5 ps, cooled it to 1400 K in 9 ps and then to 100 K, and relaxed it. r²SCAN in VASP at 420 eV (PAW, Γ point, dipole correction) then relaxed it for up to 12 steps, towards 0.12 eV/Å. Atoms tagged 0 stayed where the potentials put them, and those tagged 2 moved as one body. A threshold shift is the vacuum step of a blank, which is the same stack with a layer of HfO₂, less this stack's. The learned potential is poor for open 4f shells, so it melted Y in place of Gd, and only the DFT relaxation tells the two apart. There Gd is trivalent, with its 4f electrons held in the core, so their levels are left out of the gap. Our DFT code has no PAW file of Eu, Gd or Yb with 4f in the core, so VASP calculated these cells. The undoped ones are our DFT code's.", "check_against_measurements": "This method missed its check: for six elements, differences between mean shifts were 0.32 V off, where 0.25 was allowed and predicting no change gives 0.44. That supports a large change's direction, and not its size. The other quantities are unchecked. Measured with Gd alone, in other stacks: about −0.35 V from a cap of unknown dose, though +0.11 V without the gate's silicon overlayer (Caraveo-Frescas et al., Applied Physics Letters, 2012). No measured shift was compared for Ge.", "limits": "There is no silicon channel, gate metal or fixed charge, and the layer was put at the interface by hand. The potentials have no explicit long-range electrostatics. PET-MAD's energies favour large dipoles more than r²SCAN's do, so it probably exaggerates differences between layers. The slab's free faces can set its gap. The melt's height is fixed by an assumed volume for each oxide, which the added thickness mostly repeats.", "note": "This is one small glass. Its step scatters from glass to glass by 0.6 to 1.2 V, depending on the layer, so only the mean of many is a prediction. A state's shares are of its weight inside VASP's PAW spheres, and another division would give other shares.", "zero_of_the_shifts": "The blank only adds HfO₂ to HfO₂, which should shift nothing, yet its vacuum step lies 0.26 ± 0.05 V from that of the stack with no layer, for an unknown cause. So the zero of these shifts is unsure by about that much, and those from the blank were mostly more negative than the measured ones. This layer's mean shift is negative from the blank and positive from the stack with no layer, so the calculation doesn't show which way it moves a threshold.", "threshold_shift_of_all_cells_V": {"mean": -0.176, "standard_error": 0.08, "cells": 125, "mean_from_the_stack_with_no_layer": 0.092}, "r2SCAN": {"vacuum_step_hafnia_less_silica_eV": -0.68, "slab_gap_eV": 3.594, "highest_filled_state_shares": {"O": 0.89, "Si": 0.0, "Hf": 0.06, "Gd": 0.03, "Ge": 0.02}, "lowest_empty_state_shares": {"O": 0.48, "Si": 0.04, "Hf": 0.11, "Gd": 0.04, "Ge": 0.33}, "threshold_shift_V": -1.097, "largest_force_left_eV_per_angstrom": 0.11, "dopants": {"Gd": {"effective_coordination_number": 4.8, "oxygen_bond_angstrom": 2.265, "share_of_its_oxygens_on_Si": 0.5, "share_of_its_oxygens_on_Hf": 0.42}, "Ge": {"effective_coordination_number": 3.95, "oxygen_bond_angstrom": 1.761, "share_of_its_oxygens_on_Si": 0.25, "share_of_its_oxygens_on_Hf": 0.5}}, "Si_O_Si_bridges": 43, "oxygens_on_one_Si": 11, "O_O_bonds": 0}, "structure_from_the_learned_potentials": {"cell_angstrom": [10.5, 10.5, 30.0], "elements": "O O Si O Si Si Si O O O O Si O O O O O O O Si O Si O Si O Si Si O O Si O Si O O O O O Si O O Si O Si Si O O Si O O O O Si Si O O O Si O Si O O O O O O O O Si O Si Si O O O O O Hf O O Hf Hf Hf O O Hf O O O O O Hf O O Hf Hf Hf Hf O O O O O Hf O Hf O O O Hf O O O O O O O Hf Hf Hf Hf Hf O Hf Hf O O O O O O Hf O O Hf O O O Hf O O Hf O O O O O O O Gd O Ge O O O O Ge O O O Ge Ge Gd Ge O O Ge O", "tags": "10101110010010010110101010010010010000111011101000000100111001110110001011212111111121122221121212111121122121122222111111212111111121111221111111111111111111111111111", "positions_angstrom": [[5.511, 7.658, 10.912], [4.858, 1.587, 7.894], [4.813, 6.661, 9.814], [4.294, 5.002, 6.972], [9.907, 2.267, 12.335], [4.845, 1.477, 11.327], [2.995, 8.208, 14.095], [9.667, 4.363, 6.377], [8.791, 8.791, 8.52], [1.857, 8.966, 13.252], [9.619, 6.216, 8.04], [8.195, 3.984, 6.997], [3.876, 5.698, 10.733], [8.882, 0.385, 5.425], [7.023, 5.058, 6.641], [9.09, 2.51, 10.964], [2.601, 3.229, 6.161], [5.082, 3.045, 11.71], [7.187, 4.28, 10.748], [2.325, 1.642, 6.261], [4.394, 1.171, 19.614], [7.65, 1.052, 6.271], [4.248, 9.246, 14.384], [9.894, 7.629, 8.776], [7.736, 7.323, 11.825], [5.708, 5.776, 7.229], [1.197, 8.036, 6.5], [9.952, 6.345, 12.798], [0.794, 8.129, 8.098], [0.125, 5.529, 6.946], [4.379, 0.63, 12.633], [8.999, 10.402, 8.526], [2.305, 1.253, 7.865], [3.402, 6.898, 13.149], [0.942, 1.291, 5.519], [7.701, 0.554, 7.823], [5.988, 5.991, 8.817], [3.509, 1.893, 8.771], [6.048, 7.191, 14.161], [6.214, 9.091, 12.717], [3.061, 5.612, 12.16], [0.524, 9.231, 5.648], [6.2, 7.255, 12.475], [5.301, 10.169, 13.556], [10.447, 3.73, 12.824], [8.339, 3.732, 8.594], [0.077, 5.09, 11.961], [3.242, 3.494, 8.781], [4.696, 9.592, 7.337], [5.389, 7.23, 6.567], [7.774, 2.646, 6.218], [4.857, 0.524, 6.636], [4.173, 8.086, 7.245], [9.762, 4.907, 10.564], [3.883, 7.493, 8.739], [3.593, 0.827, 5.652], [8.605, 3.834, 10.172], [4.103, 10.403, 17.153], [9.338, 7.552, 11.93], [1.544, 5.079, 7.606], [6.196, 0.616, 5.738], [5.831, 5.58, 12.428], [3.612, 1.37, 10.272], [9.937, 7.574, 10.409], [0.556, 6.672, 5.88], [9.0, 0.136, 10.086], [1.552, 5.585, 11.604], [10.387, 0.167, 6.005], [2.803, 8.039, 6.384], [2.924, 4.26, 7.376], [6.28, 4.074, 12.049], [10.269, 0.291, 7.616], [5.124, 2.886, 21.139], [8.51, 0.969, 21.693], [6.107, 4.522, 22.751], [5.425, 8.181, 18.169], [1.832, 6.268, 23.728], [5.037, 6.324, 21.274], [9.277, 0.169, 17.534], [1.472, 5.898, 19.938], [6.65, 6.46, 18.164], [3.435, 8.364, 17.427], [4.724, 6.367, 16.672], [8.513, 7.971, 21.742], [9.517, 1.02, 23.506], [8.055, 4.408, 18.049], [1.895, 1.025, 20.489], [6.105, 1.022, 22.758], [8.303, 2.769, 23.852], [3.162, 8.02, 23.689], [6.995, 6.274, 22.133], [1.46, 4.47, 18.194], [6.334, 0.68, 14.364], [1.832, 9.766, 23.731], [4.116, 8.028, 21.901], [6.996, 2.771, 22.133], [1.454, 2.777, 19.521], [8.301, 6.264, 23.848], [4.348, 2.874, 17.467], [0.511, 4.295, 20.656], [9.944, 9.782, 19.812], [7.3, 9.677, 20.068], [9.519, 4.52, 23.493], [7.176, 3.417, 13.236], [5.673, 2.713, 19.107], [3.158, 1.018, 23.679], [0.081, 2.762, 22.79], [8.089, 7.764, 18.126], [6.996, 9.772, 22.136], [8.489, 4.517, 21.763], [2.596, 6.289, 21.788], [8.301, 9.766, 23.859], [0.08, 6.267, 22.792], [0.079, 9.766, 22.801], [6.105, 8.022, 22.76], [0.792, 4.515, 24.566], [4.078, 4.562, 21.849], [3.763, 1.075, 21.652], [0.342, 10.163, 13.441], [9.09, 4.305, 19.816], [3.558, 4.84, 17.805], [7.522, 6.209, 20.094], [9.517, 8.02, 23.502], [9.15, 7.839, 19.764], [3.16, 4.522, 23.678], [0.79, 7.772, 20.373], [9.825, 4.717, 15.74], [2.634, 9.636, 21.863], [7.657, 2.708, 15.842], [0.631, 1.231, 12.284], [5.455, 9.993, 19.137], [5.067, 9.756, 21.229], [0.792, 1.02, 24.575], [8.62, 0.789, 19.329], [10.038, 6.057, 19.087], [3.244, 2.04, 15.15], [5.445, 4.772, 18.701], [1.831, 2.767, 23.726], [0.791, 8.014, 24.573], [2.542, 6.672, 18.199], [1.52, 9.61, 19.931], [5.134, 4.241, 14.874], [9.946, 2.432, 19.304], [2.721, 2.856, 21.905], [3.428, 8.879, 19.496], [0.407, 10.444, 15.346], [6.174, 0.806, 10.764], [3.096, 4.252, 13.076], [7.301, 9.585, 10.791], [7.488, 2.827, 20.114], [0.009, 9.629, 16.849], [9.441, 9.015, 12.59], [2.614, 4.746, 15.895], [1.539, 9.455, 17.857], [3.145, 4.414, 19.897], [3.348, 1.496, 16.883], [1.919, 1.774, 17.809], [10.265, 7.949, 16.542], [7.147, 5.679, 16.142], [5.638, 5.877, 15.22], [3.428, 3.748, 14.719], [0.748, 6.06, 16.579], [8.306, 4.275, 16.326], [2.546, 7.774, 15.597], [8.971, 1.465, 13.482], [7.46, 2.023, 14.251], [6.681, 1.041, 18.439]]}, "structure_after_r2SCAN": {"cell_angstrom": [10.5, 10.5, 30.0], "elements": "O O Si O Si Si Si O O O O Si O O O O O O O Si O Si O Si O Si Si O O Si O Si O O O O O Si O O Si O Si Si O O Si O O O O Si Si O O O Si O Si O O O O O O O O Si O Si Si O O O O O Hf O O Hf Hf Hf O O Hf O O O O O Hf O O Hf Hf Hf Hf O O O O O Hf O Hf O O O Hf O O O O O O O Hf Hf Hf Hf Hf O Hf Hf O O O O O O Hf O O Hf O O O Hf O O Hf O O O O O O O Gd O Ge O O O O Ge O O O Ge Ge Gd Ge O O Ge O", "tags": "10101110010010010110101010010010010000111011101000000100111001110110001011212111111121122221121212111121122121122222111111212111111121111221111111111111111111111111111", "positions_angstrom": [[5.508, 7.695, 10.867], [4.858, 1.587, 7.894], [4.82, 6.664, 9.805], [4.294, 5.002, 6.972], [10.019, 2.298, 12.259], [4.852, 1.598, 11.321], [3.116, 8.298, 14.044], [9.667, 4.363, 6.377], [8.791, 8.791, 8.52], [2.029, 9.068, 13.149], [9.619, 6.216, 8.04], [8.195, 3.984, 6.997], [3.905, 5.706, 10.726], [8.882, 0.385, 5.425], [7.023, 5.058, 6.641], [9.151, 2.525, 10.915], [2.601, 3.229, 6.161], [5.095, 3.171, 11.658], [7.267, 4.35, 10.737], [2.325, 1.642, 6.261], [4.571, 1.352, 19.436], [7.65, 1.052, 6.271], [4.371, 9.324, 14.374], [9.894, 7.629, 8.776], [7.776, 7.488, 11.731], [5.708, 5.776, 7.229], [1.197, 8.036, 6.5], [9.874, 6.336, 12.734], [0.794, 8.129, 8.098], [0.125, 5.529, 6.946], [4.475, 0.773, 12.665], [8.999, 10.402, 8.526], [2.305, 1.253, 7.865], [3.509, 6.958, 13.126], [0.942, 1.291, 5.519], [7.701, 0.554, 7.823], [5.988, 5.991, 8.817], [3.509, 1.893, 8.771], [6.144, 7.333, 14.069], [6.225, 9.207, 12.592], [3.084, 5.69, 12.147], [0.524, 9.231, 5.648], [6.262, 7.35, 12.404], [5.399, 10.266, 13.536], [10.537, 3.766, 12.745], [8.339, 3.732, 8.594], [0.111, 5.146, 11.906], [3.242, 3.494, 8.781], [4.696, 9.592, 7.337], [5.389, 7.23, 6.567], [7.774, 2.646, 6.218], [4.857, 0.524, 6.636], [4.173, 8.086, 7.245], [9.858, 4.913, 10.479], [3.883, 7.493, 8.739], [3.593, 0.827, 5.652], [8.664, 3.86, 10.153], [4.281, 10.556, 17.066], [9.382, 7.634, 11.909], [1.544, 5.079, 7.606], [6.196, 0.616, 5.738], [5.943, 5.666, 12.39], [3.602, 1.406, 10.286], [9.999, 7.599, 10.393], [0.556, 6.672, 5.88], [8.97, 0.135, 10.085], [1.567, 5.748, 11.62], [10.387, 0.167, 6.005], [2.803, 8.039, 6.384], [2.924, 4.26, 7.376], [6.337, 4.143, 12.02], [10.269, 0.291, 7.616], [5.314, 3.073, 20.956], [8.706, 1.163, 21.478], [6.309, 4.717, 22.53], [5.592, 8.342, 18.048], [2.035, 6.464, 23.507], [5.248, 6.519, 21.069], [9.481, 0.415, 17.37], [1.657, 6.103, 19.802], [6.819, 6.628, 17.989], [3.603, 8.51, 17.322], [4.872, 6.527, 16.552], [8.71, 8.166, 21.531], [9.72, 1.215, 23.285], [8.259, 4.61, 17.876], [2.064, 1.199, 20.351], [6.308, 1.217, 22.538], [8.506, 2.965, 23.632], [3.364, 8.215, 23.468], [7.197, 6.47, 21.912], [1.644, 4.628, 18.103], [6.484, 0.71, 14.344], [2.035, 9.961, 23.511], [4.319, 8.225, 21.684], [7.198, 2.966, 21.912], [1.616, 2.972, 19.44], [8.504, 6.459, 23.627], [4.48, 3.04, 17.348], [0.671, 4.525, 20.512], [10.125, 9.976, 19.607], [7.502, 9.854, 19.864], [9.722, 4.716, 23.272], [7.24, 3.424, 13.16], [5.848, 2.893, 18.936], [3.36, 1.213, 23.458], [0.283, 2.957, 22.569], [8.244, 7.917, 17.928], [7.198, 9.967, 21.915], [8.674, 4.713, 21.566], [2.81, 6.496, 21.595], [8.503, 9.961, 23.638], [0.282, 6.463, 22.571], [0.282, 9.961, 22.58], [6.307, 8.217, 22.539], [0.995, 4.71, 24.345], [4.296, 4.761, 21.651], [3.962, 1.264, 21.456], [0.509, 10.245, 13.354], [9.28, 4.516, 19.632], [3.721, 5.017, 17.69], [7.741, 6.39, 19.895], [9.72, 8.215, 23.281], [9.332, 8.04, 19.548], [3.362, 4.717, 23.457], [0.939, 7.964, 20.218], [9.975, 4.877, 15.558], [2.847, 9.826, 21.675], [7.828, 2.82, 15.75], [0.753, 1.282, 12.158], [5.641, 10.179, 18.951], [5.273, 9.955, 21.032], [0.994, 1.215, 24.354], [8.81, 0.998, 19.149], [10.249, 6.259, 18.876], [3.366, 2.137, 15.075], [5.634, 4.935, 18.538], [2.034, 2.962, 23.505], [0.993, 8.21, 24.352], [2.729, 6.838, 18.103], [1.688, 9.791, 19.802], [5.232, 4.358, 14.735], [10.124, 2.638, 19.189], [2.91, 3.052, 21.688], [3.594, 9.022, 19.377], [0.68, 10.637, 15.223], [6.167, 0.959, 10.69], [3.101, 4.318, 13.022], [7.132, 9.63, 10.573], [7.669, 3.044, 19.918], [0.22, 9.851, 16.726], [9.629, 9.026, 12.648], [2.762, 4.884, 15.817], [1.745, 9.628, 17.735], [3.336, 4.628, 19.756], [3.476, 1.635, 16.817], [2.054, 1.936, 17.739], [10.414, 8.182, 16.424], [7.273, 5.791, 15.967], [5.738, 5.992, 15.092], [3.522, 3.842, 14.651], [0.859, 6.242, 16.503], [8.463, 4.42, 16.151], [2.642, 7.882, 15.535], [9.106, 1.508, 13.421], [7.598, 2.063, 14.194], [6.863, 1.231, 18.284]]}, "run_times": ["melt and quench of 2 cells with the learned potential PET-MAD, 64 runs (167 atoms): 2,115 to 6,260 s each on 4 vCPUs (AMD EPYC, Intel Xeon).", "r²SCAN relaxation in VASP, 127 runs (167 atoms): 898 to 16,058 s each on 16 vCPUs (AMD EPYC, Intel Xeon).", "HSE06 single point in VASP, 4 runs (167 atoms): 1,691 to 2,529 s each on 16 vCPUs (AMD EPYC).", "r²SCAN relaxation in VASP, with no result as it passed its time limit: 24,004 s on 16 vCPUs (AMD EPYC)."]}